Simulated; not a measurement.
{"formula": "Ca2La2MgTi3O12", "space_group": "P1", "property": "band gap under pressure", "method": {"name": "r²SCAN, from cells of slightly less and more volume with the shape and atoms relaxed, at 0 K", "program": "dft", "known_error": "In our tests of r²SCAN on nine mostly stiff crystals without moments, the gap's dE/d ln V was on average 1.0 eV from the measured one and its dE/dP 7 meV per GPa, though a soft crystal's error per GPa can be many times that."}, "notes": ["The remaining notes are on the crystal's structure and ground state.", "The gap in r²SCAN is typically 20 to 30% too narrow, by our tests."], "caution": "Some of these results are doubtful; see the notes after them.", "structure": {"cell": {"a": 5.471, "b": 5.535, "c": 7.757, "alpha": 89.87, "beta": 89.9, "gamma": 89.79}, "sites": [["Ca", "1a", 0, 0, 0], ["Ca", "1a", 0.496, 0.4152, 0.4827], ["La", "1a", 0.0098, 0.9339, 0.4813], ["La", "1a", 0.5153, 0.4963, 0.0036], ["Mg", "1a", 0.505, 0.9598, 0.2416], ["Ti", "1a", 0.0053, 0.4599, 0.244], ["Ti", "1a", 0.0151, 0.4632, 0.7406], ["Ti", "1a", 0.5139, 0.9675, 0.7452], ["O", "1a", 0.0736, 0.4408, 0.9878], ["O", "1a", 0.2115, 0.1801, 0.2764], ["O", "1a", 0.2186, 0.1783, 0.7038], ["O", "1a", 0.2862, 0.6606, 0.2832], ["O", "1a", 0.2864, 0.6674, 0.6991], ["O", "1a", 0.4233, 0.94, 0.981], ["O", "1a", 0.5734, 0.9784, 0.5029], ["O", "1a", 0.7216, 0.2417, 0.7828], ["O", "1a", 0.7271, 0.2529, 0.2081], ["O", "1a", 0.7921, 0.7446, 0.7837], ["O", "1a", 0.8045, 0.7418, 0.2008], ["O", "1a", 0.9239, 0.4716, 0.4962]], "relaxed_in": "r²SCAN", "starting_structure": "a calculated one from the Materials Project"}, "values": {"gap_slope_with_pressure_meV_per_GPa": null, "gap_slope_with_log_volume_eV": null, "least_direct_gap_slope_with_log_volume_eV": null, "hydrostatic_bulk_modulus_GPa": 158}, "ground_state": {"method": "r²SCAN", "program": "dft", "energy_above_hull_meV_per_atom": 14, "band_gap_eV": 2.68, "magnetic_order": "none"}, "notes_on_the_results": {"notes": ["With 2% less and more volume (steps of 0.02 in ln V), and the shape and atoms relaxed, the pressure changes by +3.42 and −2.92 GPa, which is a bulk modulus of 158 GPa. Each 1% of volume changes a by 0.29%, b by 0.43% and c by 0.28%, and the angles too.", "The r²SCAN gap changes by −89 meV when squeezed and by +171 meV when stretched. Those make no single slope. The squeezed side alone gives a dE/d ln V of 4.46 eV and the stretched side 8.54, and neither counts as a result.", "The least direct gap changes by −89 meV when squeezed and by +171 meV when stretched. Those make no single slope. The squeezed side alone gives a dE/d ln V of 4.46 eV and the stretched side 8.54, and neither counts as a result.", "The remaining notes are on the crystal's structure and ground state.", "Learned potentials relaxed some other structures of this formula and put them higher, and DFT didn't calculate them, so one may still be lower."]}, "run_times": {"this_property": ["r²SCAN relaxation in a fixed cell, 11 runs (20 atoms, 168 k-points): from 48 s (4 steps) to 82 s (6 steps) on 16 vCPUs (AMD EPYC), summing to 11 min.", "r²SCAN single point with band energies, 3 runs (20 atoms, 36 k-points): from 14 s (bands at 79 k-points) to 16 s (bands at 94 k-points) on 16 vCPUs (AMD EPYC), summing to 44 s.", "Together these used 3.1 vCPU-hours."]}}